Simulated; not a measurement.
{"formula": "Ba2LaAg5S6", "space_group": "C2/m", "property": "point defect", "of": {"defect": "Ba vacancy"}, "method": {"name": "HSE06 supercell at one k-point, with the atoms held where r²SCAN left them after a search in PBEsol, and corrected for its size", "program": "VASP 6.6.1, with our DFT code for the band gap and the permittivities, and pydefect 0.10.1 for the correction"}, "notes": ["Charges from +2 to −2 were calculated, in a supercell of 56 atoms whose images lie 9.5 Å apart. There, at one mean-value k-point, away from Γ, VASP relaxed 30 defect structures with PBEsol, and then, with r²SCAN, the best at each charge that the defect held. A relaxation stops, often at its first step in the second functional, once it is predicted to gain under 4 meV more in the first or 8 meV in the second, and that gain is counted. One that runs out of steps may have up to 50 meV left. The size correction (after Kumagai and Oba) uses a static permittivity of 13.2 to 14.9 by axis.", "Only the nearest neighbours are listed, so longer bonds may be left out.", "The remaining notes are on the crystal's structure and ground state.", "r²SCAN puts Cu's and Ag's filled d levels too high, so such a compound's gap is typically 0.6 to 1.1 eV too narrow, and can close."], "caution": "Some of these results are doubtful; see the notes after them.", "values": {"host_band_gap_eV": 2.25, "stable_charges": null, "transition_levels": [{"charges": "+2/-2", "above_valence_band_eV": null, "below_conduction_band_eV": null}]}, "structure": {"cell": {"a": 14.033, "b": 4.266, "c": 11.261, "beta": 94.75}, "sites": [["Ag", "2a", 0, 0, 0], ["Ag", "4i", 0.0195, 0, 0.2533], ["Ag", "4i", 0.3563, 0, 0.0358], ["Ba", "4i", 0.251, 0, 0.709], ["La", "2d", 0, 0.5, 0.5], ["S", "4i", 0.1322, 0, 0.4477], ["S", "4i", 0.1581, 0, 0.0996], ["S", "4i", 0.414, 0, 0.2574]], "relaxed_in": "r²SCAN", "starting_structure": "a measured one from the Crystallography Open Database"}, "ground_state": {"method": "r²SCAN", "program": "our DFT code", "energy_above_hull_meV_per_atom": 0, "magnetic_order": "none"}, "notes_on_the_results": {"notes": ["VASP then ran HSE06 on five of the defect's structures and on the perfect cell, with the atoms held. Those are the states that were stable in r²SCAN or might become so, and the hybrid hasn't tested any other charge. The valence-band top is the perfect cell's highest level, moved by r²SCAN's step from its k-point to the true top, and the gap of 2.3 eV is HSE06's by our DFT code.", "As the Fermi level rises through the gap, the defect's charge seems to go from +2 to −2. (+2/−2) isn't settled: at a charge of −1, no state was found that holds its hole, but with a calculated band mass of 0.94 free-electron masses that would be bound too tightly for a hydrogen-like model. Whatever that state's energy, the charges 0 and −2 cross 0.27 eV above the valence-band top and 1.98 eV below the conduction-band bottom. The charge of +2 may not be stable at all, since the state at a charge of −1 may lie lower.", "Counting from the valence-band top, the study from r²SCAN's energies, in the same gap, has (+2/−1) not settled; (−1/−2) not settled. Not all of that study's levels are settled.", "At a charge of −2, its 7 nearest S (at first 3.19 to 3.29 Å away) move about 0.1 Å outwards, and its 4 nearest Ag (at first 3.85 Å away) move about 0.05 Å inwards. At a charge of +2, one S atom nearby moves 2.5 Å towards the site, and then has 2 S at 2.07 to 2.12 Å.", "In HSE06 some of the charge is in a band at a charge of −1, so that state is left out.", "At a charge of 0 at least one starting structure didn't settle, or rearranged the whole cell, and is left out. At a charge of 0 or above, the vacancy's holes can bond the anions around it in many ways. So further starting structures brought those anions together, or moved one towards the empty site. The most promising new structures, if any, were also relaxed in r²SCAN, and count where it finds them clearly lower. A still lower one isn't ruled out. Much of the conduction-band bottom lies on La, whose 4f levels r²SCAN misplaces, so the defect's levels are less sure than usual.", "These further numbers aren't settled. A state at a charge of −1 isn't counted, since some of the charge is in a band. If it is counted, then by HSE06's own states, at +2, +1, 0, −1 and −2, (+2/−1) lies 0.25 eV above the valence-band top, and (−1/−2) lies 0.39 eV above the valence-band top. The energy of so spread a hole depends on the cell. At its one k-point, the perfect crystal's highest filled level lies 0.10 eV below the valence-band top, and the hole gains up to 0.10 eV by exchange with itself."], "on_the_method": {"known_error": "This sort of defect wasn't checked systematically, but donors' levels deeper than 0.1 eV were 0.3 eV from measured ones on average, and anion vacancies' 0.5 eV."}}, "run_times": {"this_property": ["Our DFT code, r²SCAN single point (14 atoms, 36 k-points): 9 s on 4 vCPUs (AMD EPYC 9R45).", "Our DFT code, HSE06 single point with band energies (14 atoms, 36 k-points, bands at 2 k-points): 2.4 min on 16 vCPUs (AMD EPYC).", "Our DFT code, r²SCAN single point with band energies (14 atoms, 60 k-points, bands at 4 k-points): 10 s on 4 vCPUs (AMD EPYC).", "Our DFT code, r²SCAN DFPT Γ-point phonons, permittivity and Born charges with their ground state (14 atoms, 60 k-points, further k-points of its own for the field's response): 69 s on 16 vCPUs (AMD EPYC).", "pydefect, finite-size charge corrections, 25 runs: 2 to 3 s each on 4 vCPUs (AMD EPYC), summing to 57 s.", "Its runs, timed or not, include those on the perfect crystal, and the semilocal search for the defect's structures."]}}